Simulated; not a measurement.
{"formula": "CaP4O11", "space_group": "Cmce", "property": "point defect", "of": {"defect": "Li on Ca's site"}, "method": {"name": "HSE06 supercell at one k-point, with the atoms held where r²SCAN left them after a search in PBEsol, and corrected for its size", "program": "VASP 6.6.1, with our DFT code for the band gap and the permittivities, and pydefect 0.10.1 for the correction", "known_error": "Only two deep acceptors' levels were checked, which were 0.06 and 0.13 eV deeper than measured; it binds localised holes less deeply than our study in r²SCAN, by up to 2 eV in the widest gaps."}, "notes": ["Charges from +1 to −1 were calculated, in a supercell of 128 atoms whose images lie 12.2 Å apart. There, at one mean-value k-point, away from Γ, VASP relaxed nine defect structures with PBEsol, and then, with r²SCAN, the best at each charge that the defect held. A relaxation stops, often at its first step in the second functional, once it is predicted to gain under 4 meV more in the first or 8 meV in the second, and that gain is counted. One that runs out of steps may have up to 50 meV left. The size correction (after Kumagai and Oba) uses a static permittivity of 3.9 to 5.7 by axis.", "Only the nearest neighbours are listed, so longer bonds may be left out.", "The remaining notes are on the crystal's structure and ground state.", "The gap in r²SCAN is typically 20 to 30% too narrow, by our tests."], "caution": "Some of these results are doubtful; see the notes after them.", "structure": {"cell": {"a": 12.715, "b": 12.182, "c": 12.708}, "sites": [["Ca", "8f", 0, 0.2335, 0.0281], ["P", "8d", 0.1792, 0, 0], ["P", "8f", 0, 0.094, 0.2876], ["P", "16g", 0.1736, 0.0619, 0.6622], ["O", "8e", 0.25, 0.3905, 0.25], ["O", "8f", 0, 0.1339, 0.3969], ["O", "8f", 0, 0.1667, 0.1958], ["O", "16g", 0.0979, 0.0096, 0.2697], ["O", "16g", 0.1251, 0.1047, 0.9788], ["O", "16g", 0.1266, 0.1502, 0.601], ["O", "16g", 0.2386, 0.0238, 0.403]], "relaxed_in": "r²SCAN", "starting_structure": "a calculated one from the Materials Project"}, "values": {"host_band_gap_eV": 7.4, "stable_charges": [0, -1], "further_charges_may_be_stable": true, "transition_levels": [{"charges": "0/-1", "above_valence_band_eV": 1.16, "below_conduction_band_eV": 6.25}]}, "ground_state": {"method": "r²SCAN", "program": "our DFT code", "energy_above_hull_meV_per_atom": 0, "magnetic_order": "none"}, "notes_on_the_results": {"notes": ["VASP then ran HSE06 on two of the defect's structures and on the perfect cell, with the atoms held. Those are the states that were stable in r²SCAN or might become so, and the hybrid hasn't tested any other charge. The valence-band top is the perfect cell's highest level, moved by r²SCAN's step from its k-point to the true top, and the gap of 7.4 eV is HSE06's by our DFT code.", "As the Fermi level rises through the gap, the defect's charge goes from 0 to −1. (0/−1) lies 1.16 eV above the valence-band top and 6.25 eV below the conduction-band bottom. No positive state was found to be stable in the gap (but no starting structure put a second hole into the first one's distortion).", "Counting from the valence-band top, the study from r²SCAN's energies, in the same gap, has (0/−1) at 2.57 eV. That study's energy at a charge of 0 isn't plain r²SCAN's, whose self-interaction tends to spread a carrier. The trapped hole's energy is taken from its orbital, as calculated in the same structure without that carrier.", "At a charge of −1, it has 6 O at 2.05 to 2.33 Å, where Ca had 6 O at 2.28 to 2.34 Å. At a charge of 0, with one unpaired electron and 71% of the atoms' spin on one O, it has 5 O at 1.95 to 2.25 Å, where Ca had 6 O at 2.28 to 2.34 Å (of which 1 O is now 2.75 Å away), and lies 0.4 Å off the site.", "With self-interaction taken out, the study in r²SCAN traps a hole 2.57 eV from the valence-band top, at a charge of 0. Methods can differ by half an eV or more on such a carrier, even on one structure.", "HSE06 often makes so wide a gap too narrow, by a few tenths of an eV or, in the widest, by over 2 eV, so levels may lie further from one edge or both than is given, and one just inside the true gap may be missed."]}, "run_times": {"this_property": ["Our DFT code, r²SCAN single point (64 atoms, 16 k-points): 17 s on 16 vCPUs (Intel Xeon).", "Our DFT code, HSE06 single point with band energies (64 atoms, 8 k-points, bands at 1 k-point): 4.5 min on 32 vCPUs (Intel Xeon).", "Our DFT code, r²SCAN single point with band energies (64 atoms, 32 k-points, bands at 4 k-points): 11 s on 16 vCPUs (AMD EPYC).", "Our DFT code, r²SCAN DFPT Γ-point phonons, permittivity and Born charges with their ground state (64 atoms, 16 k-points, further k-points of its own for the field's response): 9.6 min on 16 vCPUs (Intel Xeon).", "pydefect, finite-size charge corrections, 19 runs: 2 to 5 s each on 4 vCPUs, summing to 54 s.", "Its runs, timed or not, include those on the perfect crystal, and the semilocal search for the defect's structures."]}}